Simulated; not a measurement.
{"formula": "Cs2YCuBr6", "space_group": "Fm-3m", "property": "Bader charges", "method": {"name": "r²SCAN+rVV10, with Bader's analysis of the density", "program": "our DFT code", "known_error": "In our tests on over 100 crystals, our DFT code's and VASP's mean charges of an element differed by 0.01 e in the median, and by about 0.3 e at most, in perchlorates, where our DFT code's match a calculation with all the electrons."}, "notes": ["A Bader charge is not an oxidation state: in a salt it's usually smaller, and in an alloy it also counts how the atoms share the space.", "Our own script averages the atoms' charges, and gives any maximum of the density on a bond between two like atoms of a non-metal or metalloid to those atoms.", "The remaining notes are on the crystal's structure and ground state.", "r²SCAN binds monovalent Cu in halides too weakly against divalent Cu and the metal, by 0.3 to 0.5 eV for each Cu atom in our tests against measurement. So it makes the real CuCl, CuBr and CuI unstable, and halides with less Cu too stable.", "r²SCAN+rVV10 puts Cu's and Ag's filled d levels too high, so such a compound's gap is typically 1 to 2 eV too narrow, and can close."], "values": {"mean_charges_e": {"Cs": 0.86, "Y": 2.05, "Cu": 0.64, "Br": -0.73}, "mean_basin_volumes_Å3": {"Cs": 37.7, "Y": 14.6, "Cu": 13.1, "Br": 36.3}}, "structure": {"cell": {"a": 10.871}, "sites": [["Cs", "8c", 0.25, 0.25, 0.25], ["Y", "4a", 0, 0, 0], ["Cu", "4b", 0.5, 0.5, 0.5], ["Br", "24e", 0.2556, 0, 0]], "relaxed_in": "r²SCAN+rVV10", "starting_structure": "a calculated one from the Materials Project"}, "ground_state": {"method": "r²SCAN+rVV10", "program": "our DFT code", "energy_above_hull_meV_per_atom": 29, "magnetic_order": "none"}, "run_times": {"this_property": ["Our DFT code, r²SCAN+rVV10 single point with Bader charges (10 atoms, 5×5×5 k-mesh): 28 s on 4 vCPUs (Intel Xeon)."]}}